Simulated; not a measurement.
{"material": "BiOI on MoSi₂N₄", "family": "stacked monolayers of unlike semiconductors", "design": {"first": "MoSi2N4", "second": "BiOI"}, "what": "The band offsets of one monolayer on another. The barrier for an electron is the second sheet's conduction edge less the first's, and for a hole the first's valence edge less the second's. Where a sheet's two faces are of different elements, the one named last faces the other sheet. A polar sheet's free structure may be given either way up. No sheet's stability was tested. Structures are Cartesian, in Å.", "method": "Each free sheet is relaxed in r²SCAN+rVV10 within its structure type, after a rough relaxation in PBEsol. Its band edges against the vacuum are HSE06's, with r²SCAN's shift by spin–orbit coupling. A slightly strained common cell, relaxed in r²SCAN+rVV10, adds the dipole that joining makes. It stands for a twisted or incommensurate stack, on which the spacing and binding depend. The sheets' mixing of states and screening of each other are left out, as are excitons, and an alloy is one ordered cell. All is in VASP, without spin polarisation.", "check_against_measurements": {"summary": "No barrier for electrons was scored against a measurement in this family. Five between dichalcogenides of Mo, W or Pt were missed by 0.07 eV on average (Baranowski 2017, Li 2021, Catanzaro 2023, Zhao 2024, Zhang 2025). The one that was found for another sheet, from MoS₂ into BN, is converted from two measurements for holes that disagree (Xing 2020, Huberich 2026), and the calculation is 1.3 eV under their mean. The barrier for holes failed its check, mostly through doubtful measurements that it missed by up to 2.8 eV, as from WSe₂ into SnS₂ (Zribi 2019). It was 0.4 to 0.5 eV too small into BN from three dichalcogenides (Ulstrup 2019, Sushko 2020, Magorrian 2022), and 0.4 too large from MoSe₂ into PbI₂ (Xiao 2020). From WS₂ into GaS it is 0.97 eV, against 0.58 for stoichiometric GaS and 0.92 for a sulphur-poor film (Lu 2021). The least change below is a guess from those misses. No binding energy was checked.", "properties": {"barrier for electrons": {"bar": "unchecked", "least_change_taken_as_resolved": "0.6 eV"}}, "failed": {"barrier for holes": "an error in a change of 1.12 eV, against a bar of 0.35 and 1.07 for predicting no change, mostly through three doubtful measurements among nine"}}, "first": {"name": "MoSi2N4", "formula": "MoSi2N4", "structure_type": "seven planes, like MoSi₂N₄", "edges_against_the_facing_vacuum_eV": {"r2SCAN": {"valence": -5.444, "conduction": -3.516}, "HSE06": {"valence": -5.892, "conduction": -3.493}, "HSE06_with_spin_orbit_shift": {"valence": -5.893, "conduction": -3.497}}, "edges_in_this_cell's_zone": ["Γ", "K"], "gap_eV": 2.396, "least_direct_gap_eV": 2.538, "vacuum_rise_from_far_to_facing_side_eV": -0.0, "before_relaxing": {"symbols": ["N", "Si", "N", "Mo", "N", "Si", "N"], "cell": [[2.9484, 0.0, 0.0], [-1.4742, 2.553389, 0.0], [0.0, 0.0, 21.283563]], "positions": [[1.4742, 0.85113, 7.0], [0.0, 1.70226, 7.643982], [0.0, 1.70226, 9.463982], [0.0, 0.0, 10.641782], [0.0, 1.70226, 11.819581], [0.0, 1.70226, 13.639581], [1.4742, 0.85113, 14.283563]]}, "relaxed": {"symbols": ["N", "Si", "N", "Mo", "N", "Si", "N"], "cell": [[2.891217, 0.0, 0.0], [-1.445609, 2.503867, 0.0], [0.0, 0.0, 20.957404]], "positions": [[1.445609, 0.834622, 7.0], [0.0, 1.669245, 7.495911], [0.0, 1.669245, 9.231317], [0.0, -0.0, 10.478702], [0.0, 1.669245, 11.726088], [0.0, 1.669245, 13.461494], [1.445609, 0.834622, 13.957404]]}}, "second": {"name": "BiOI", "formula": "BiOI", "structure_type": "square, like PbFCl", "edges_against_the_facing_vacuum_eV": {"r2SCAN": {"valence": -6.579, "conduction": -4.633}, "HSE06": {"valence": -6.897, "conduction": -4.55}, "HSE06_with_spin_orbit_shift": {"valence": -6.764, "conduction": -4.75}}, "edges_in_this_cell's_zone": ["0.72 Å⁻¹ from Γ", "Γ"], "gap_eV": 2.015, "least_direct_gap_eV": 2.223, "vacuum_rise_from_far_to_facing_side_eV": 0.0, "before_relaxing": {"symbols": ["I", "Bi", "O", "O", "Bi", "I"], "cell": [[3.876, 0.0, 0.0], [0.0, 3.876, 0.0], [0.0, 0.0, 19.9368]], "positions": [[0.0, 1.938, 7.0], [1.938, 0.0, 8.76], [0.0, 0.0, 9.9684], [1.938, 1.938, 9.9684], [0.0, 1.938, 11.1768], [1.938, 0.0, 12.9368]]}, "relaxed": {"symbols": ["I", "Bi", "O", "O", "Bi", "I"], "cell": [[3.985618, 0.0, 0.0], [0.0, 3.985618, 0.0], [0.0, 0.0, 20.15676]], "positions": [[0.0, 1.992809, 7.0], [1.992809, 0.0, 8.855105], [0.0, 0.0, 10.07838], [1.992809, 1.992809, 10.07838], [0.0, 1.992809, 11.301655], [1.992809, 0.0, 13.15676]]}}, "alignment": "type II, with electrons in BiOI and holes in MoSi₂N₄, 1.19 eV apart", "barriers_from_first_into_second_eV": {"electron": -1.205, "hole": 0.823}, "stack": {"principal_strains": [[0.0159, -0.0037], [0.0037, -0.0152]], "spacing_A": 3.52, "rigid_binding_meV_per_A2": 15.38, "rise_of_second_sheet_by_the_dipole_eV": 0.048, "before_relaxing": {"symbols": ["N", "Si", "N", "Mo", "N", "Si", "N", "N", "Si", "N", "Mo", "N", "Si", "N", "N", "Si", "N", "Mo", "N", "Si", "N", "N", "Si", "N", "Mo", "N", "Si", "N", "N", "Si", "N", "Mo", "N", "Si", "N", "N", "Si", "N", "Mo", "N", "Si", "N", "N", "Si", "N", "Mo", "N", "Si", "N", "N", "Si", "N", "Mo", "N", "Si", "N", "N", "Si", "N", "Mo", "N", "Si", "N", "N", "Si", "N", "Mo", "N", "Si", "N", "N", "Si", "N", "Mo", "N", "Si", "N", "N", "Si", "N", "Mo", "N", "Si", "N", "N", "Si", "N", "Mo", "N", "Si", "N", "N", "Si", "N", "Mo", "N", "Si", "N", "N", "Si", "N", "Mo", "N", "Si", "N", "I", "Bi", "O", "O", "Bi", "I", "I", "Bi", "O", "O", "Bi", "I", "I", "Bi", "O", "O", "Bi", "I", "I", "Bi", "O", "O", "Bi", "I", "I", "Bi", "O", "O", "Bi", "I", "I", "Bi", "O", "O", "Bi", "I", "I", "Bi", "O", "O", "Bi", "I"], "cell": [[8.793689, 0.0, 0.0], [1.61615, 12.499024, 0.0], [0.0, 0.0, 30.444164]], "positions": [[7.398324, 5.832879, 7.0], [7.378252, 4.166342, 7.495911], [7.378252, 4.166342, 9.231317], [8.853904, 4.99961, 10.478702], [7.378252, 4.166342, 11.726088], [7.378252, 4.166342, 13.461494], [7.398324, 5.832879, 13.957404], [5.902602, 3.333074, 7.0], [5.882531, 1.666537, 7.495911], [5.882531, 1.666537, 9.231317], [7.358182, 2.499805, 10.478702], [5.882531, 1.666537, 11.726088], [5.882531, 1.666537, 13.461494], [5.902602, 3.333074, 13.957404], [4.40688, 0.833269, 7.0], [6.002959, 11.665756, 7.495911], [6.002959, 11.665756, 9.231317], [5.86246, -0.0, 10.478702], [6.002959, 11.665756, 11.726088], [6.002959, 11.665756, 13.461494], [4.40688, 0.833269, 13.957404], [7.458538, 10.832488, 7.0], [7.438467, 9.165951, 7.495911], [7.438467, 9.165951, 9.231317], [8.914118, 9.999219, 10.478702], [7.438467, 9.165951, 11.726088], [7.438467, 9.165951, 13.461494], [7.458538, 10.832488, 13.957404], [5.962816, 8.332684, 7.0], [5.942745, 6.666146, 7.495911], [5.942745, 6.666146, 9.231317], [7.418396, 7.499415, 10.478702], [5.942745, 6.666146, 11.726088], [5.942745, 6.666146, 13.461494], [5.962816, 8.332684, 13.957404], [4.467094, 5.832879, 7.0], [4.447023, 4.166342, 7.495911], [4.447023, 4.166342, 9.231317], [5.922674, 4.99961, 10.478702], [4.447023, 4.166342, 11.726088], [4.447023, 4.166342, 13.461494], [4.467094, 5.832879, 13.957404], [2.971373, 3.333074, 7.0], [2.951301, 1.666537, 7.495911], [2.951301, 1.666537, 9.231317], [4.426952, 2.499805, 10.478702], [2.951301, 1.666537, 11.726088], [2.951301, 1.666537, 13.461494], [2.971373, 3.333074, 13.957404], [1.475651, 0.833269, 7.0], [3.071729, 11.665756, 7.495911], [3.071729, 11.665756, 9.231317], [2.93123, -0.0, 10.478702], [3.071729, 11.665756, 11.726088], [3.071729, 11.665756, 13.461494], [1.475651, 0.833269, 13.957404], [4.527309, 10.832488, 7.0], [4.507237, 9.165951, 7.495911], [4.507237, 9.165951, 9.231317], [5.982888, 9.999219, 10.478702], [4.507237, 9.165951, 11.726088], [4.507237, 9.165951, 13.461494], [4.527309, 10.832488, 13.957404], [3.031587, 8.332684, 7.0], [3.011515, 6.666146, 7.495911], [3.011515, 6.666146, 9.231317], [4.487166, 7.499415, 10.478702], [3.011515, 6.666146, 11.726088], [3.011515, 6.666146, 13.461494], [3.031587, 8.332684, 13.957404], [1.535865, 5.832879, 7.0], [1.515793, 4.166342, 7.495911], [1.515793, 4.166342, 9.231317], [2.991444, 4.99961, 10.478702], [1.515793, 4.166342, 11.726088], [1.515793, 4.166342, 13.461494], [1.535865, 5.832879, 13.957404], [8.833832, 3.333074, 7.0], [8.81376, 1.666537, 7.495911], [8.81376, 1.666537, 9.231317], [1.495722, 2.499805, 10.478702], [8.81376, 1.666537, 11.726088], [8.81376, 1.666537, 13.461494], [8.833832, 3.333074, 13.957404], [7.33811, 0.833269, 7.0], [8.934189, 11.665756, 7.495911], [8.934189, 11.665756, 9.231317], [0.0, 0.0, 10.478702], [8.934189, 11.665756, 11.726088], [8.934189, 11.665756, 13.461494], [7.33811, 0.833269, 13.957404], [1.596079, 10.832488, 7.0], [1.576007, 9.165951, 7.495911], [1.576007, 9.165951, 9.231317], [3.051658, 9.999219, 10.478702], [1.576007, 9.165951, 11.726088], [1.576007, 9.165951, 13.461494], [1.596079, 10.832488, 13.957404], [8.894046, 8.332684, 7.0], [8.873974, 6.666146, 7.495911], [8.873974, 6.666146, 9.231317], [1.555936, 7.499415, 10.478702], [8.873974, 6.666146, 11.726088], [8.873974, 6.666146, 13.461494], [8.894046, 8.332684, 13.957404], [8.142842, 7.3123, 23.444164], [7.232918, 9.990662, 21.589059], [9.001841, 9.097875, 20.365784], [6.373919, 8.205087, 20.365784], [8.142842, 7.3123, 19.142509], [7.232918, 9.990662, 17.287404], [6.424843, 3.74115, 23.444164], [5.51492, 6.419512, 21.589059], [7.283843, 5.526725, 20.365784], [4.655921, 4.633937, 20.365784], [6.424843, 3.74115, 19.142509], [5.51492, 6.419512, 17.287404], [4.706845, 0.17, 23.444164], [3.796921, 2.848362, 21.589059], [5.565844, 1.955575, 20.365784], [2.937922, 1.062787, 20.365784], [4.706845, 0.17, 19.142509], [3.796921, 2.848362, 17.287404], [4.604996, 9.097875, 23.444164], [3.695073, 11.776237, 21.589059], [5.463996, 10.883449, 20.365784], [2.836074, 9.990662, 20.365784], [4.604996, 9.097875, 19.142509], [3.695073, 11.776237, 17.287404], [2.886998, 5.526725, 23.444164], [1.977074, 8.205087, 21.589059], [3.745997, 7.3123, 20.365784], [1.118075, 6.419512, 20.365784], [2.886998, 5.526725, 19.142509], [1.977074, 8.205087, 17.287404], [1.168999, 1.955575, 23.444164], [9.052765, 4.633937, 21.589059], [2.027999, 3.74115, 20.365784], [8.193766, 2.848362, 20.365784], [1.168999, 1.955575, 19.142509], [9.052765, 4.633937, 17.287404], [9.86084, 10.883449, 23.444164], [7.334767, 1.062787, 21.589059], [0.31, 0.17, 20.365784], [8.091918, 11.776237, 20.365784], [9.86084, 10.883449, 19.142509], [7.334767, 1.062787, 17.287404]]}, "relaxed": {"symbols": ["N", "Si", "N", "Mo", "N", "Si", "N", "N", "Si", "N", "Mo", "N", "Si", "N", "N", "Si", "N", "Mo", "N", "Si", "N", "N", "Si", "N", "Mo", "N", "Si", "N", "N", "Si", "N", "Mo", "N", "Si", "N", "N", "Si", "N", "Mo", "N", "Si", "N", "N", "Si", "N", "Mo", "N", "Si", "N", "N", "Si", "N", "Mo", "N", "Si", "N", "N", "Si", "N", "Mo", "N", "Si", "N", "N", "Si", "N", "Mo", "N", "Si", "N", "N", "Si", "N", "Mo", "N", "Si", "N", "N", "Si", "N", "Mo", "N", "Si", "N", "N", "Si", "N", "Mo", "N", "Si", "N", "N", "Si", "N", "Mo", "N", "Si", "N", "N", "Si", "N", "Mo", "N", "Si", "N", "I", "Bi", "O", "O", "Bi", "I", "I", "Bi", "O", "O", "Bi", "I", "I", "Bi", "O", "O", "Bi", "I", "I", "Bi", "O", "O", "Bi", "I", "I", "Bi", "O", "O", "Bi", "I", "I", "Bi", "O", "O", "Bi", "I", "I", "Bi", "O", "O", "Bi", "I"], "cell": [[8.793689, 0.0, 0.0], [1.61615, 12.499024, 0.0], [0.0, 0.0, 30.63509]], "positions": [[7.403623, 5.83993, 7.000431], [7.378456, 4.165887, 7.490643], [7.375153, 4.162779, 9.227912], [8.848826, 4.993425, 10.471349], [7.374799, 4.162676, 11.715806], [7.37797, 4.16579, 13.452969], [7.404259, 5.839852, 13.941753], [5.908273, 3.340362, 7.0012], [5.880996, 1.66601, 7.490404], [5.879349, 1.662885, 9.227664], [7.353102, 2.493512, 10.471128], [5.878132, 1.6634, 11.714912], [5.88137, 1.666258, 13.451065], [5.908088, 3.339939, 13.944283], [4.411169, 0.840279, 7.00129], [6.00276, 11.665176, 7.489855], [6.000218, 11.661894, 9.227275], [7.474037, 12.492772, 10.470616], [5.999948, 11.66288, 11.713913], [6.002723, 11.666063, 13.449994], [4.411997, 0.839971, 13.944635], [7.46428, 10.839272, 7.000153], [7.439583, 9.165368, 7.490453], [7.435376, 9.161896, 9.227751], [8.909281, 9.992443, 10.470843], [7.43528, 9.161738, 11.715485], [7.438563, 9.165842, 13.452409], [7.464779, 10.841889, 13.932888], [5.969546, 8.339492, 7.000812], [5.942688, 6.665573, 7.490362], [5.939926, 6.662456, 9.22774], [7.413516, 7.493025, 10.471673], [5.939771, 6.662621, 11.71601], [5.942486, 6.665511, 13.453195], [5.968447, 8.340157, 13.941503], [4.472405, 5.839934, 7.000436], [4.447188, 4.16589, 7.490648], [4.443965, 4.162818, 9.227785], [5.917823, 4.993395, 10.471534], [4.444732, 4.162103, 11.714933], [4.446443, 4.165661, 13.451684], [4.470855, 5.8389, 13.937112], [2.97706, 3.340328, 7.000764], [2.949762, 1.666042, 7.490411], [2.94806, 1.662791, 9.227706], [4.421889, 2.493426, 10.470881], [2.948697, 1.661895, 11.715422], [2.950339, 1.666047, 13.452047], [2.975171, 3.34095, 13.934388], [1.479927, 0.84026, 7.001266], [3.071618, 11.665191, 7.490009], [3.069204, 11.66162, 9.227556], [4.542522, 12.492552, 10.470886], [3.068541, 11.66195, 11.716387], [3.07137, 11.665419, 13.453842], [1.480295, 0.841345, 13.942001], [4.53306, 10.839328, 7.0], [4.508314, 9.16539, 7.490188], [4.504161, 9.162102, 9.227556], [5.978216, 9.992919, 10.470834], [4.504969, 9.161976, 11.7138], [4.508612, 9.165468, 13.449729], [4.534417, 10.838651, 13.937056], [3.038302, 8.339495, 7.000688], [3.011449, 6.665598, 7.490317], [3.008566, 6.662466, 9.227563], [4.482468, 7.49298, 10.471014], [3.00833, 6.662406, 11.713941], [3.011474, 6.665716, 13.449882], [3.039665, 8.339957, 13.93539], [1.54116, 5.839924, 7.000628], [1.515981, 4.165851, 7.490523], [1.512656, 4.162771, 9.227676], [2.986513, 4.993244, 10.471193], [1.51189, 4.163407, 11.714626], [1.514808, 4.166465, 13.451119], [1.542127, 5.840578, 13.941551], [8.839467, 3.340369, 7.000631], [8.812172, 1.666097, 7.490301], [8.810599, 1.662972, 9.227509], [1.490993, 2.493611, 10.470931], [8.811853, 1.662517, 11.71283], [8.813479, 1.66584, 13.448331], [8.838987, 3.338235, 13.937445], [7.342347, 0.840283, 7.000996], [8.933993, 11.665213, 7.489892], [8.931453, 11.66174, 9.22716], [10.405516, 12.492443, 10.470251], [8.932772, 11.660877, 11.712586], [8.934382, 11.665302, 13.448041], [7.343548, 0.839728, 13.927895], [1.601848, 10.839299, 7.000649], [1.577191, 9.165346, 7.490531], [1.573092, 9.162016, 9.227901], [3.046791, 9.99283, 10.471574], [1.57246, 9.162511, 11.716281], [1.576347, 9.165639, 13.453605], [1.600751, 10.83978, 13.944923], [8.900798, 8.339498, 7.001125], [8.873895, 6.665554, 7.490454], [8.870986, 6.662553, 9.227838], [1.55111, 7.493267, 10.47142], [8.871302, 6.662558, 11.715809], [8.873991, 6.66583, 13.452701], [8.899167, 8.339682, 13.942604], [8.142993, 7.31245, 23.634816], [7.232908, 9.990874, 21.776957], [9.002513, 9.098698, 20.54774], [6.373576, 8.206144, 20.547323], [8.14282, 7.312925, 19.314152], [7.231514, 9.986785, 17.459569], [6.424524, 3.741037, 23.634763], [5.51527, 6.419915, 21.776686], [7.283787, 5.526243, 20.547747], [4.655478, 4.634519, 20.5451], [6.42498, 3.740845, 19.315463], [5.517961, 6.421389, 17.457937], [4.706978, 0.170213, 23.634725], [3.796858, 2.84912, 21.776876], [5.565914, 1.956281, 20.546458], [2.937511, 1.063112, 20.54634], [4.706724, 0.171588, 19.316082], [3.800191, 2.846634, 17.459702], [4.604854, 9.098104, 23.63509], [3.694803, 11.776103, 21.777212], [5.463603, 10.883923, 20.545563], [2.835265, 9.991311, 20.546392], [4.605901, 9.098068, 19.315401], [3.693522, 11.776868, 17.459124], [2.88707, 5.526583, 23.634916], [1.976828, 8.20523, 21.777314], [3.745334, 7.312457, 20.546189], [1.119215, 6.419321, 20.546969], [2.886053, 5.52684, 19.316103], [1.973612, 8.204681, 17.458623], [1.16903, 1.955654, 23.634843], [9.052685, 4.634768, 21.777188], [2.027566, 3.741863, 20.546233], [8.194522, 2.848601, 20.547395], [1.168543, 1.955181, 19.315603], [9.052565, 4.636134, 17.457034], [9.860957, 10.88357, 23.63504], [7.335154, 1.063331, 21.776895], [0.310643, 0.170205, 20.54638], [8.092069, 11.776175, 20.546416], [9.861314, 10.883169, 19.316118], [7.335054, 1.064605, 17.463185]]}}, "run_times": ["r²SCAN+rVV10 relaxation of a free sheet in VASP, on 11×11 k-points (7 atoms): 274 s on 16 vCPUs (AMD EPYC).", "r²SCAN and HSE06 bands of a free sheet in VASP, on 18×18 k-points (7 atoms): 652 s on 16 vCPUs (AMD EPYC).", "r²SCAN bands of a free sheet with spin–orbit coupling in VASP, on 36×36 k-points (7 atoms): 865 s on 16 vCPUs (AMD EPYC).", "r²SCAN+rVV10 relaxation of a free sheet in VASP, on 8×8 k-points (6 atoms): 801 s on 16 vCPUs (AMD EPYC).", "r²SCAN and HSE06 bands of a free sheet in VASP, on 12×12 k-points (6 atoms): 904 s on 16 vCPUs (AMD EPYC).", "r²SCAN bands of a free sheet with spin–orbit coupling in VASP, on 24×24 k-points (6 atoms): 662 s on 16 vCPUs (AMD EPYC).", "r²SCAN+rVV10 search for the stack's spacing in VASP, on 3×2 k-points (147 atoms): 4,912 s on 60 vCPUs (AMD EPYC).", "r²SCAN+rVV10 relaxation of the stack in VASP, on 3×2 k-points, 2 runs (147 atoms): 1,639 to 3,570 s each on 60 vCPUs (AMD EPYC, Intel Xeon).", "r²SCAN+rVV10 energy and dipole of the stack in VASP, on 3×2 k-points (147 atoms): 2,131 s on 60 vCPUs (AMD EPYC).", "r²SCAN+rVV10 energy and dipole of the stack's lower sheet in VASP, on 3×2 k-points (105 atoms): 1,024 s on 60 vCPUs (AMD EPYC).", "r²SCAN+rVV10 energy and dipole of the stack's upper sheet in VASP, on 3×2 k-points (42 atoms): 571 s on 60 vCPUs (AMD EPYC)."]}